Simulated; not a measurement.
{"formula": "NdPt2B", "space_group": "P6_222", "property": "surface energy and work function", "of": {"face": "(1 0 -1 0)", "termination": "half a plane of NdB, with 2 Pt at 0.73 Å beneath it as cut"}, "method": {"name": "r²SCAN on a slab", "program": "our DFT code", "known_error": "In our r²SCAN tests, work functions were 0.2 eV too low on average and up to 0.7 (37 faces of 16 crystals), and five elements' mean surface energies within 21% of measurement; compounds' are untested."}, "notes": ["The surface stress is rough: in our test on one face of a metal, it went from 0.8 to 1.9 N/m with the mesh and the thickness.", "The cut leaves half of one plane on each side, and a face that ends in a whole plane can have very different values.", "The slab is bare and stoichiometric. A learned potential (PET-OMat) chose its cut and starting positions, from which r²SCAN relaxed it. A reconstruction may have been missed, and no other thickness was tried.", "The values leave out spin–orbit coupling.", "The remaining notes are on the crystal's structure and ground state.", "Nd is calculated as trivalent, with its 4f electrons held in the core, so their moment and levels are left out. Its PAW file is pslibrary's, regenerated with an added f projector that was set by agreement with VASP.", "The ground state's values with spin–orbit coupling are our DFT code's without it, plus the changes that VASP finds in r²SCAN, since our DFT code can't add it with our PAW files that hold 4f electrons in the core."], "structure": {"cell": {"a": 5.448, "c": 8.009}, "sites": [["Nd", "3c", 0.5, 0, 0], ["Pt", "6i", 0.154, 0.308, 0], ["B", "3d", 0.5, 0, 0.5]], "relaxed_in": "r²SCAN", "starting_structure": "a measured one from the Crystallography Open Database", "slab": {"atoms": 72, "thickness_A": 14.2, "surface_cell": {"a": 8.01, "b": 10.9, "gamma": 90.0}}}, "values": {"surface_energy_J_per_m2": 1.73, "work_function_eV": 3.79, "tensile_surface_stress_averaged_over_directions_N_per_m": 1.1, "outer_atoms_move_out_from_slab_middle_A": {"Nd": -0.17, "B": -0.2}}, "ground_state": {"method": "r²SCAN", "program": "our DFT code", "energy_above_hull_meV_per_atom": 0, "magnetic_order_without_4f_moments": "none"}, "notes_on_the_results": {"notes": ["The cut breaks 20.6 Nd–Pt (3.09 to 3.27 Å), 9.2 Nd–B (3.03 Å), 6.9 Pt–Pt (2.91 Å), 4.6 Nd–Nd (3.81 Å) and 4.6 Pt–B (2.11 Å) bonds per nm², for the two new faces together.", "Another cut of this face gives 1.72 J/m², as the mean of its two sides.", "Another cut of this face gives 1.61 J/m², as the mean of its two sides."]}, "run_times": {"this_property": ["The learned potential PET-OMat, first guess at the structure, which DFT may not use (12 atoms): 8 s on 4 vCPUs (Intel Xeon).", "The learned potential PET-OMat, screening and relaxations of candidate slabs, 4 runs (at most 112 atoms): from 34 s (1 face) to 2.9 min (13 faces) on 16 vCPUs (Intel Xeon), summing to 5.4 min.", "Our DFT code, r²SCAN relaxation in a fixed cell, 7 runs (cell with vacuum): from 42 s (36 atoms, 35 k-points, 5 steps) to 4.0 min (72 atoms, 14 k-points, 6 steps) on 16 vCPUs, summing to 18 min.", "Our DFT code, r²SCAN single point, 10 runs: from 52 s (36 atoms, 70 k-points, cell with vacuum) to 4.7 min (24 atoms, 480 k-points) on 16 vCPUs, summing to 27 min.", "Our DFT code, r²SCAN single point, 3 runs (12 atoms): from 57 s (900 k-points) to 6.0 min (960 k-points) on 4 vCPUs (Intel Xeon), summing to 11 min.", "Together these used 14 vCPU-hours.", "These runs were for 7 cuts of its faces together."]}}